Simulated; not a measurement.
{"formula": "FeGaO3", "space_group": "P1", "property": "magnetic ground state among collinear orders", "method": {"name": "r²SCAN+U (U = 2.5 eV on Fe)", "program": "dft", "known_error": "On oxides and halides with a U in our tests, it told rightly whether a magnet has a net moment or is an antiferromagnet in 158 of 184, missed measured ordered moments by 0.3 μB on average, and gave an order to 10 of 11 that really have none. Its competing phases and elements may have used any of our builds. Put on one zero, their energies agreed within 0.13 meV per atom in nine of ten, but about one magnetic run in fifty ended in another state."}, "notes": ["The moments are spins alone, and a site's is that within a sphere whose radius is about 0.4 of its atom's shortest bond.", "A label such as Fe1 counts that element's sites, in the structure's order.", "In our tests on oxides, the gap in r²SCAN with a U missed measured ones by 0.5 eV on average, and was about as often too wide as too narrow."], "caution": "Some of these results are doubtful; see the notes after them.", "values": {"magnetic_order": "ferrimagnetic", "kind_of_order_is_decided_in_this_method": true, "net_moment_μB_per_formula_unit": 0.0, "site_moments_μB": {"Fe1": 3.89, "Fe2": -3.91, "Fe3": -3.85, "Fe4": -3.85, "Fe5": 3.87, "Fe6": 3.89, "Fe7": -3.85, "Fe8": 3.87, "O2": 0.07, "O3": -0.06, "O5": -0.08, "O7": -0.08, "O9": 0.07, "O10": 0.24, "O12": -0.07, "O14": -0.06, "O15": 0.07, "O20": -0.09, "O21": 0.07, "O23": -0.14, "O24": 0.08}, "list_of_orders": [{"order": "the ground state's order (spins opposed in none of the Fe1–Fe6 pairs at 3.07 Å, all of the Fe2–Fe8 pairs at 3.14 Å, all of the Fe3–Fe8 pairs at 3.19 Å, all of the Fe4–Fe6 pairs at 3.20 Å, all of the Fe2–Fe5 pairs at 4.11 Å, all of the Fe1–Fe4 pairs at 4.65 Å and all of the Fe3–Fe5 pairs at 4.65 Å)", "energy_meV_per_magnetic_atom": -138}, {"order": "spins opposed in all of the Fe1–Fe6 pairs at 3.07 Å, all of the Fe2–Fe8 pairs at 3.14 Å, all of the Fe3–Fe8 pairs at 3.19 Å, none of the Fe4–Fe6 pairs at 3.20 Å, all of the Fe2–Fe5 pairs at 4.11 Å, all of the Fe1–Fe4 pairs at 4.65 Å and all of the Fe3–Fe5 pairs at 4.65 Å", "energy_meV_per_magnetic_atom": -134}, {"order": "spins opposed in none of the Fe1–Fe6 pairs at 3.07 Å, all of the Fe2–Fe8 pairs at 3.14 Å, none of the Fe3–Fe8 pairs at 3.19 Å, all of the Fe4–Fe6 pairs at 3.20 Å, all of the Fe2–Fe5 pairs at 4.11 Å, all of the Fe1–Fe4 pairs at 4.65 Å and none of the Fe3–Fe5 pairs at 4.65 Å", "energy_meV_per_magnetic_atom": -134}, {"order": "parallel spins", "energy_meV_per_magnetic_atom": 0}]}, "measured": ["Measured on GaFeO3 (orthorhombic Pc2_1n, Pna21): saturation moment per atom 0.09 μB (ceramic, 5 K, vibrating sample magnetometry)."], "structure": {"cell": {"a": 5.087, "b": 8.743, "c": 9.407, "alpha": 89.85, "beta": 89.83, "gamma": 89.88}, "sites": [["Fe", "1a", 0, 0, 0], ["Fe", "1a", -0.0009, 0.3124, 0.2233], ["Fe", "1a", 0.0164, 0.6845, 0.2131], ["Fe", "1a", 0.3635, 0.6221, 0.7138], ["Fe", "1a", 0.3792, 0.3068, 0.4996], ["Fe", "1a", 0.5023, 0.8062, 0.0004], ["Fe", "1a", 0.8628, 0.1855, 0.7126], ["Fe", "1a", 0.8794, 0.5032, 0.5009], ["Ga", "1a", 0.0147, 1.0001, 0.416], ["Ga", "1a", 0.3651, 0.3047, 0.917], ["Ga", "1a", 0.3734, 0.9925, 0.7241], ["Ga", "1a", 0.5035, 0.4922, 0.2249], ["Ga", "1a", 0.5108, 0.1202, 0.2141], ["Ga", "1a", 0.5149, 0.8071, 0.4161], ["Ga", "1a", 0.8633, 0.5011, 0.9162], ["Ga", "1a", 0.8736, 0.8155, 0.7242], ["O", "1a", 0.0326, 0.6544, 0.6194], ["O", "1a", 0.0316, 0.3216, 0.5875], ["O", "1a", 0.0353, 0.9914, 0.6134], ["O", "1a", 0.1716, 0.4772, 0.3432], ["O", "1a", 0.1747, 0.8217, 0.3571], ["O", "1a", 0.175, 0.1418, 0.8482], ["O", "1a", 0.2039, 0.4833, 0.8574], ["O", "1a", 0.2127, 0.1613, 0.3475], ["O", "1a", 0.2083, 0.8316, 0.8408], ["O", "1a", 0.3442, 0.9836, 0.0908], ["O", "1a", 0.3465, 0.6515, 0.1178], ["O", "1a", 0.3507, 0.3115, 0.1148], ["O", "1a", 0.5318, 0.1535, 0.6187], ["O", "1a", 0.5366, 0.8168, 0.6134], ["O", "1a", 0.5333, 0.4852, 0.5901], ["O", "1a", 0.6656, 0.3304, 0.3424], ["O", "1a", 0.6749, 0.9859, 0.3542], ["O", "1a", 0.6756, 0.6657, 0.8479], ["O", "1a", 0.7025, 0.6418, 0.3486], ["O", "1a", 0.7043, 0.3229, 0.8565], ["O", "1a", 0.7079, 0.9754, 0.8409], ["O", "1a", 0.8396, 0.1505, 0.119], ["O", "1a", 0.8407, 0.4934, 0.1133], ["O", "1a", 0.8464, 0.8209, 0.0893]], "relaxed_in": "r²SCAN+U (U = 2.5 eV on Fe)", "starting_structure": "a calculated one from the Materials Project"}, "ground_state": {"method": "r²SCAN+U", "program": "dft", "energy_above_hull_meV_per_atom": 15}, "notes_on_the_results": {"notes": ["By their coarse meshes of k-points, the list's energies can be several meV off.", "Another structure of this formula, one from the Materials Project in space group Pna2_1, lies 5 meV per atom below the crystal.", "Its opposed Fe moments are equal, as in an antiferromagnet, and it counts as ferrimagnetic only because no symmetry relates their sites. Spins are parallel out to 3.07 Å, and opposed in all of the Fe2–Fe8 pairs at 3.16 Å and in all of the Fe3–Fe8 pairs at 3.21 Å. The pairs that O bridges at over 140° are Fe–O–Fe at 4.08 Å (164°) and 4.65 Å (167 to 168°), all opposed.", "This is the lowest state found from 50 collinear starts. The list's distances and energies, per Fe, are from rougher runs with fewer k-points, on the structure relaxed from parallel spins. With the two compared states relaxed and with the full k-points, this state lies 145 meV per Fe below parallel spins. The list leaves out further states, from −134 up."]}}